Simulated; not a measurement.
{"formula": "K3GdF6", "space_group": "P2_1/c", "property": "the optical frequencies, with the atoms that move in each", "method": {"name": "lattice dynamics at Γ, starting from the crystal as relaxed in r²SCAN0", "program": "our DFT code", "as_run": ["Our DFT code calculated the vibrations at Γ from displacements in r²SCAN0, for the relaxed crystal, in its magnetic order. The force constants come from a coarser k-mesh than usual, on which soft polar vibrations come out too soft."], "in_general": "The harmonic frequencies at the zone centre of the primitive cell are calculated in the ground state's own method and magnetic order, for a metal or an insulator. They leave out the longitudinal shift, anharmonicity and the rest of the zone, so they can't show that a crystal is stable. Against 15 or more crystals' measurements, r²SCAN's and HSE06's highest frequency was typically 2 or 3% off, more if soft. Our DFT code gives the force constants, or VASP the forces on displaced atoms, from which our own scripts take them. The scripts impose the crystal's symmetry and the acoustic sum rule, and find the modes."}, "notes": ["Our DFT code calculated the vibrations at Γ from displacements in r²SCAN0, for the relaxed crystal, in its magnetic order. The force constants come from a coarser k-mesh than usual, on which soft polar vibrations come out too soft."], "caution": "Some of these results are doubtful; see the notes after them.", "structure": {"cell": {"a": 6.323, "b": 6.589, "c": 10.86, "beta": 124.02}, "sites": [["K", "2a", 0, 0, 0], ["K", "4e", 0.2205, 0.0553, 0.7418], ["Gd", "2d", 0.5, 0, 0.5], ["F", "4e", 0.165, 0.1805, 0.4471], ["F", "4e", 0.2451, 0.7305, 0.4195], ["F", "4e", 0.3992, 0.0681, 0.2733]], "relaxed_in": "r²SCAN0", "starting_structure": "a calculated one from the Materials Project"}, "values": {"lowest_optical_vibration_at_Γ_in_cm⁻¹": null, "highest_vibration_at_Γ_without_the_longitudinal_shift_in_cm⁻¹": null}, "notes_on_the_results": {"notes": ["This tool's values are printed only as calculated, and are too unsure to count as results. It has a soft vibration that may be polar, which may need a finer k-mesh than is used for a cell of this size.", "Optical vibrations at Γ in cm⁻¹, each with the element that has the largest share of its kinetic energy: 26 (49% F), 30 (58% F), 45 (63% F), 52 (79% F), 64 (59% Gd), 69 (45% Gd), 73 (80% F), 76 (73% K), 85 (64% F), 91 (56% K), 100 (62% F), 104 (59% F), 104 (66% K), 106 (86% K), 108 (69% K), 108 (50% K), 119 (59% K), 119 (58% F), 127 (64% K), 134 (73% F), 135 (41% K), 135 (60% K), 146 (40% K), 147 (61% K), 148 (66% K), 152 (58% K), 157 (51% K), 157 (49% K), 159 (54% K), 165 (43% F), 166 (55% F), 174 (71% K), 183 (76% F), 184 (71% F), 194 (86% F), 197 (55% F), 206 (99% F), 208 (52% F), 215 (49% F), 215 (100% F), 216 (69% F), 218 (86% F), 220 (91% F), 236 (74% F), 240 (99% F), 350 (86% F), 354 (84% F), 356 (84% F), 364 (100% F), 370 (83% F), 374 (100% F), 376 (100% F), 378 (84% F), 386 (82% F), 399 (99% F), 463 (100% F), 467 (100% F). In a polar crystal these are the transverse frequencies.", "Each element's frequency in cm⁻¹, if one of its atoms moved in every primitive cell, all in step, with the other atoms held, as a root mean square over sites and directions: K 138, Gd 175 and F 254. The root mean square of all the frequencies at Γ, with the three acoustic ones as zero, is 218 cm⁻¹."]}, "run_times": {"this_calculation": ["Our DFT code, r²SCAN0 finite-difference Γ-point phonons with their ground state (20 atoms, 12 k-points, spin-polarised): 46 min on 32 vCPUs (AMD EPYC)."]}}